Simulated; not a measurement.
{"formula": "C8H4BrNO3", "space_group": "Pna2_1", "property": "spin–orbit splittings at the band edges", "method": {"name": "r²SCAN with spin–orbit coupling", "program": "dft", "known_error": "In our tests on 11 semiconductors with no atom heavier than tellurium, r²SCAN's split-off energies were typically 5% under the measured ones (in Carrier and Wei, arXiv:cond-mat/0403409), while its gaps are usually too narrow, and its spin splittings have had only one test against measurement (Sakano et al., arXiv:1205.3005)."}, "notes": ["The bands, and so the gap, were made self-consistent with spin–orbit coupling, with no atom moved.", "Coordinates of k are in the reciprocal axes of the conventional cell.", "The remaining notes are on the crystal's structure and ground state.", "In a crystal of molecules, the gap in r²SCAN+rVV10 was typically 35 to 45% narrower than by G₀W₀ in our tests."], "values": {"r²SCAN_gap_without_the_coupling_eV": 2.84, "r²SCAN_gap_with_the_coupling_eV": 2.84, "valence_top_at": "near k = (0.42, 0.25, 0.46)", "conduction_bottom_at": "zone-boundary point k = (0.5, 0.5, 0.5)", "valence_spin_splitting_meV": 14, "conduction_spin_splitting_meV": 0}, "structure": {"cell": {"a": 24.626, "b": 5.996, "c": 5.08}, "sites": [["C", "4a", 0.0281, 0.2029, 0], ["C", "4a", 0.092, 0.8977, 0.0698], ["C", "4a", 0.0931, 0.2318, 0.3507], ["C", "4a", 0.1151, 0.0242, 0.2859], ["C", "4a", 0.115, 0.357, 0.5562], ["C", "4a", 0.1586, 0.2725, 0.6971], ["C", "4a", 0.159, 0.9392, 0.4274], ["C", "4a", 0.1802, 0.064, 0.6311], ["H", "4a", 0.0325, 0.4599, 0.259], ["H", "4a", 0.0979, 0.5175, 0.6083], ["H", "4a", 0.1757, 0.7785, 0.374], ["H", "4a", 0.1757, 0.369, 0.8576], ["O", "4a", 0.0093, 0.7264, 0.3668], ["O", "4a", 0.0502, 0.0027, 0.932], ["O", "4a", 0.1058, 0.7163, 0.9948], ["N", "4a", 0.0493, 0.3092, 0.209], ["Br", "4a", 0.2394, 0.9464, 0.8246]], "relaxed_in": "r²SCAN+rVV10", "starting_structure": "a measured one from the Crystallography Open Database"}, "ground_state": {"method": "r²SCAN+rVV10", "program": "dft", "energy_above_hull_meV_per_atom": 232, "magnetic_order": "none"}, "notes_on_the_results": {"notes": ["Without the coupling, neither edge is a threefold level that lies clear of the other bands, so no split-off energy is given.", "Spins at the valence edge: the next level's spin isn't opposed to the edge's. The edge and the nearest level with an opposed spin lie 14 meV apart, with their spins along [1 0 0]. The edge is a valley away from the k-points at which time reversal makes them meet, so it has no linear coefficient.", "Spins at the conduction edge: the band's two branches lie within 1 meV of each other. At the zone-boundary point k = (0.5, 0.5, 0.5) the level is fourfold, or nearly, so no one linear coefficient describes it."]}, "run_times": {"this_property": ["r²SCAN single point, 2 runs (68 atoms): 7 s (18 k-points) and 13 s (60 k-points) on 16 vCPUs (AMD EPYC).", "r²SCAN single point with band energies, 6 runs (68 atoms, 18 k-points): from 30 s (bands at 6 k-points) to 76 s (bands at 59 k-points) on 16 vCPUs (Intel Xeon), summing to 4.7 min.", "r²SCAN+SOC single point with band energies (68 atoms, 18 k-points, with a search for the band edges over many further k-points): 5.1 min on 16 vCPUs (Intel Xeon).", "Together these used 2.7 vCPU-hours."]}}